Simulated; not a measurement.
{"series": "W through openings in monolayer 1T-HfSe₂", "what_changes": "the opening", "about": "These values are gathered from the members' own records, and the series may have further members that aren't given here. A pair of members is compared in the methods that have both. The methods disagree on it if two put it in opposite orders, each by more than any stated margin, and it's otherwise too close to tell if one is within that margin. Signs are counted likewise. A percentage is null where the mean size is within the margin. Agreement between methods doesn't show that they're right.", "quantities": [{"quantity": "the barrier for one neutral atom to pass through, from where it lands on the upper face (0 where it falls into the opening; a low one can hide a deep trap, as it leaves out the energy to get away), in eV", "methods_and_checks": ["Plane-wave PAW DFT in our DFT code, on a neutral, free-standing sheet. r²SCAN+rVV10 (in TaS₂ and NbS₂, rev-vdW-DF2) relaxed the minima and paths, which the learned potential PET-MAD-S 1.6 proposed, and the other functionals are single points at its structures. The barriers are unchecked, as we found no measured one for a metal's passage through a known opening. Against related measurements, mostly on supported sheets or bulk crystals, r²SCAN+rVV10 missed two of our marks. Taking a top under the free atom's energy plus 0.3 eV as passable, it gave 4 of 5 reported outcomes (3 of them inferred with DFT's help), but not the only one that was blocked, Au at bilayer silica. For K on graphene it gave a binding 46% (0.46 eV) stronger, and a height just over 7% lower, than those on graphite, against marks of 25% and 7%. It met our marks on 6 bond lengths in graphene's holes (1.2% off on average; 4 are EXAFS fits of N-doped carbon powders) and on adatoms' sites and magnetism (5 of 6 right, but not Co's site). The search can miss a lower path or minimum. A second one, with other random starts and twice the effort, moved 5 of 58 random cases' barriers by over 0.1 eV: one down by 0.4 eV (53%), and four up by 8 to 14%. Another learned potential led DFT to a barrier over 0.1 eV lower in 2 of 27 (by 4 to 5%), and to such a deeper minimum in 1 of 28 (by 7% of its binding). Cells about twice as large moved 10 barriers by 0.05 eV on average (1.5% of their mean, but 45% of the smallest), and their binding energies by up to 7%, though the cases that depend most on the k-mesh weren't among them. In 4 cases VASP, on the same structures, differed by up to 0.02 eV in the barrier (at most 8%) and up to 0.13 eV in the binding energy (29% of that one)."], "members": [{"member": "no defect", "note": "The finer k-mesh moved r²SCAN+rVV10's binding energy from 4.56 to 4.02 eV, so it probably depends on the cell's size too.", "r²SCAN+rVV10": 1.67, "HSE06+rVV10": 1.74, "rev-vdW-DF2": 1.36, "RPBE": 1.36}, {"member": "one Se vacancy in the upper face", "note": "A trap lies on the path, out of which the atom has to climb about 1.5 eV in r²SCAN+rVV10, more than the barrier from above. In r²SCAN+rVV10 the cell's moment is 0 μB at the upper landing and 2 at the top, so the barrier assumes that the spin changes freely on the way. The finer k-mesh moved r²SCAN+rVV10's barrier from 1.31 to 1.54 eV, so it probably depends on the cell's size too.", "r²SCAN+rVV10": 1.54, "HSE06+rVV10": 1.65, "rev-vdW-DF2": 1.23, "RPBE": 1.23}]}, {"quantity": "the atom's binding energy in the deepest minimum that was found at the opening with the sheet's atoms in their places, from the free atom (positive where it binds), in eV", "methods_and_checks": ["Plane-wave PAW DFT in our DFT code, on a neutral, free-standing sheet. r²SCAN+rVV10 (in TaS₂ and NbS₂, rev-vdW-DF2) relaxed the minima and paths, which the learned potential PET-MAD-S 1.6 proposed, and the other functionals are single points at its structures. The barriers are unchecked, as we found no measured one for a metal's passage through a known opening. Against related measurements, mostly on supported sheets or bulk crystals, r²SCAN+rVV10 missed two of our marks. Taking a top under the free atom's energy plus 0.3 eV as passable, it gave 4 of 5 reported outcomes (3 of them inferred with DFT's help), but not the only one that was blocked, Au at bilayer silica. For K on graphene it gave a binding 46% (0.46 eV) stronger, and a height just over 7% lower, than those on graphite, against marks of 25% and 7%. It met our marks on 6 bond lengths in graphene's holes (1.2% off on average; 4 are EXAFS fits of N-doped carbon powders) and on adatoms' sites and magnetism (5 of 6 right, but not Co's site). The search can miss a lower path or minimum. A second one, with other random starts and twice the effort, moved 5 of 58 random cases' barriers by over 0.1 eV: one down by 0.4 eV (53%), and four up by 8 to 14%. Another learned potential led DFT to a barrier over 0.1 eV lower in 2 of 27 (by 4 to 5%), and to such a deeper minimum in 1 of 28 (by 7% of its binding). Cells about twice as large moved 10 barriers by 0.05 eV on average (1.5% of their mean, but 45% of the smallest), and their binding energies by up to 7%, though the cases that depend most on the k-mesh weren't among them. In 4 cases VASP, on the same structures, differed by up to 0.02 eV in the barrier (at most 8%) and up to 0.13 eV in the binding energy (29% of that one)."], "members": [{"member": "no defect", "note": "The finer k-mesh moved r²SCAN+rVV10's binding energy from 4.56 to 4.02 eV, so it probably depends on the cell's size too.", "r²SCAN+rVV10": 4.02, "HSE06+rVV10": 4.05, "rev-vdW-DF2": 4.92, "RPBE": 3.84}, {"member": "one Se vacancy in the upper face", "note": "The finer k-mesh moved r²SCAN+rVV10's barrier from 1.31 to 1.54 eV, so it probably depends on the cell's size too.", "r²SCAN+rVV10": 4.55, "HSE06+rVV10": 4.59, "rev-vdW-DF2": 5.17, "RPBE": 4.16}]}]}